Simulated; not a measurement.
{"formula": "BaSc(BO3)2", "space_group": "C2/c", "property": "refractive index and optical absorption", "method": {"name": "r²SCAN by independent particles, moved to HSE06's gap, without excitons, local fields, phonons or spin–orbit coupling", "program": "dft", "known_error": "We have no test on magnets, and in our tests on 54 other crystals with direct gaps over 1.2 eV, it missed the refractive index measured below the gap by 3% on average."}, "notes": ["The onsets share the error of HSE06's gap. We have no test on such magnets, and in our tests on 44 magnetic insulators of 3d metals HSE06 missed the measured gap by 0.7 eV on average.", "Coordinates of k are in the reciprocal axes of the conventional cell.", "The remaining notes are on the crystal's structure and ground state.", "By the formula's charges, its anions' p bands have holes, which r²SCAN tends to spread too far. A real crystal would probably trap those, on single anions or between two, and so have a wider gap.", "r²SCAN can choose the wrong magnetic order, or give one to a crystal that really has none."], "caution": "Some of these results are doubtful; see the notes after them.", "structure": {"cell": {"a": 8.556, "b": 9.672, "c": 6.824, "beta": 108.71}, "sites": [["Ba", "4e", 0, 0.1201, 0.25], ["Sc", "4e", 0, 0.6875, 0.25], ["B", "8f", 0.2108, 0.4109, 0.2061], ["O", "8f", 0.0971, 0.3289, 0.0693], ["O", "8f", 0.1389, 0.1421, 0.6819], ["O", "8f", 0.1789, 0.4527, 0.7274]], "relaxed_in": "r²SCAN", "starting_structure": "a calculated one from the Alexandria database"}, "values": {"refractive_index_at_long_wavelengths": 2.81, "electronic_permittivity": 7.87, "refractive_index_at_589_nm": 1.27, "refractive_index_at_589_nm_by_polarisation": {"at 49° from a": 1.01, "along b": 1.14, "at 31° from c": 1.64}, "birefringence_at_long_wavelengths": 1.718, "birefringence_at_589_nm": 0.629, "abbe_number": null, "onset_of_direct_absorption_at_1_per_μm_eV": 0.65, "onset_above_band_gap_eV": 0.03, "onset_of_direct_absorption_at_10_per_μm_eV": 0.84, "direct_absorption_at_589_nm_per_μm": 7.2, "efficiency_of_an_ideal_solar_cell_0.5_μm_thick_by_direct_absorption_percent": 18.5}, "ground_state": {"method": "r²SCAN", "program": "dft", "energy_above_hull_meV_per_atom": 110, "magnetic_order": "ferromagnetic", "kind_of_order_is_decided_in_this_method": false}, "notes_on_the_results": {"notes": ["Every transition is moved up by 0.34 eV, which makes the least direct gap 0.64 eV, as in HSE06. The band gap in HSE06 is 0.62 eV, and without phonons nothing is absorbed between the two.", "The transition across r²SCAN's least direct gap, at the zone-boundary point k = (0, 1, 0), is weak: its Kane energy 2|p|²/m is 0.12 eV, as a mean over polarisations. No transition at that point up to 3.0 eV higher has a mean Kane energy of 1 eV.", "Some polarisation reaches 1 per μm at 0.64 eV, and at 0.82 eV all of them do, a spread of 0.18 eV. The first polarisation lies at 50° from c and the last at 31° from c, 81° apart.", "Up to 8 eV, the mean ε₂, smoothed by 0.1 eV, has peaks of 17 at 0.9 eV, 1.9 at 1.8 eV and 0.47 at 4.7 eV.", "Light of 589 nm lies above the direct gap, so the index there is the real part of a complex one, which we haven't tested and which can change fast with the wavelength. The mean index rises by 0.3723 from 656 to 486 nm, for an Abbe number of 0.7, which doesn't count, since the crystal absorbs at or near those wavelengths.", "Sunlight (AM1.5G) offers 61.7 mA/cm² above the band gap of 0.62 eV, of which a film 500 nm thick on a mirror, with no reflection at its front, absorbs 58.4. With only the radiative loss of a perfect absorber with that gap, a film's efficiency would be 18.5%. That is as uncertain as the absorption near the edge.", "The shift exceeds the gap that it corrects, so the strength of the absorption near the edge is uncertain. Where that absorption is strong, the index is uncertain too, even at long wavelengths. In a magnet one shift for all transitions is crude, and those within an ion's own shell, which colour many such crystals, are missing. Local fields, which are strong in a molecule or a molecular ion, would lower the index most along its bonds, and can halve the birefringence."]}, "run_times": {"this_property": ["HSE06 single point with band energies, 2 runs (20 atoms, 45 k-points, spin-polarised): 42 s (bands at 5 k-points) and 62 s (bands at 8 k-points) on 16 vCPUs (AMD EPYC).", "r²SCAN single point with independent-particle optics (20 atoms, 144 k-points, 143 bands, k·p interpolation between the k-points, spin-polarised): 50 s on 16 vCPUs (AMD EPYC).", "r²SCAN single point with independent-particle optics (20 atoms, 144 k-points, 1 k-point for the optics, 44 empty bands, spin-polarised): 43 s on 16 vCPUs (AMD EPYC).", "Together these used 53 vCPU-minutes."]}}